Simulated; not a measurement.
{"formula": "BaPdAs2", "space_group": "Cmcm", "property": "phonon-limited electrical resistivity", "method": {"name": "An attempt at harmonic phonons and their coupling to the electrons by linear response in r²SCAN, without spin–orbit coupling", "program": "dft", "known_error": "In our tests, several metals that have been made had an imaginary phonon in PBEsol, and of the 48 that didn't, three had one in r²SCAN."}, "values": {"resistivity_300K_microohm_cm": null}, "structure": {"cell": {"a": 4.727, "b": 17.349, "c": 4.608}, "sites": [["Ba", "4c", 0, 0.1055, 0.25], ["Pd", "4c", 0, 0.3126, 0.25], ["As", "4c", 0, 0.4619, 0.25], ["As", "4c", 0, 0.7498, 0.25]], "relaxed_in": "r²SCAN", "starting_structure": "a calculated one from the Materials Project"}, "ground_state": {"method": "r²SCAN", "program": "dft", "energy_above_hull_meV_per_atom": 0, "magnetic_order": "none"}, "notes_on_the_results": {"notes": ["No value is given. Its phonons are real at the calculated wavevectors but come out imaginary between them, as they do in a crystal that is nearly unstable, or on a mesh that is too coarse. One such is 1.6i meV, which may be a real instability or the interpolation's fault. There were 3 runs, in which the phonons' mesh, the k-points and the Fermi surface's mesh stood for supercells of the following widths. At 11, 34 and 90 Å, some phonons came out imaginary between the calculated wavevectors. At 14, 28 and 111 Å, the same happened. At 17, 35 and 104 Å, the same happened. No larger mesh was tried, by our limits on a calculation's memory and time."]}, "run_times": {"this_property": ["r²SCAN single point, 2 runs (8 atoms): 7 s (48 k-points) and 26 s (512 k-points) on 4 vCPUs (AMD EPYC).", "r²SCAN relaxation, 2 runs (8 atoms): 12 s (224 k-points, 5 steps) and 15 s (512 k-points, 4 steps) on 16 vCPUs (AMD EPYC).", "r²SCAN DFPT electron–phonon coupling with its ground state, Boltzmann resistivity and Eliashberg equations, stopped early after an imaginary phonon, 2 runs (8 atoms): 45 min (243 k-points, 9-point q-mesh) and 54 min (120 k-points, 15-point q-mesh) on 60 vCPUs (Intel Xeon).", "r²SCAN DFPT electron–phonon coupling with its ground state, Boltzmann resistivity and Eliashberg equations, completed despite an imaginary phonon (8 atoms, 160 k-points, 20-point q-mesh, 4,320-point fine k- and q-mesh): 61 min on 60 vCPUs (Intel Xeon).", "Together these used 160 vCPU-hours."]}}